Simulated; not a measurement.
{"formula": "InAl2Sb3", "space_group": "Cc", "property": "point defect", "of": {"defect": "Si on Al's site", "site": ["Al", "4a", 0.0006, 0.4171, 1.0001]}, "method": {"name": "r²SCAN+rVV10 supercell at one k-point, searched from several starting structures in PBEsol, corrected for its size, and set against HSE06's band edges", "program": "VASP 6.6.1, with our DFT code for the band edges and the permittivity, and pydefect 0.10.1 for the correction", "known_error": "Twenty donors' levels were 0.15 eV from measured ones on average, but the seven deeper than 0.1 eV were 0.4 off and the worst 1.4; formation energies were 0.5 eV off for Schottky and Frenkel pairs, nearly all in halides, and a like calculation of neutral oxygen vacancies was 0.8 eV off."}, "notes": ["Charges from +1 to −3 were calculated, in a supercell of 48 atoms whose images lie 11.7 Å apart. There, at one mean-value k-point, away from Γ, VASP relaxed 21 defect structures with PBEsol, and then, with r²SCAN+rVV10, the best at each charge that the defect held. A relaxation stops, often at its first step in the second functional, once it is predicted to gain under 4 meV more in the first or 8 meV in the second, and that gain is counted. One that runs out of steps may have up to 50 meV left. The size correction (after Kumagai and Oba) uses a static permittivity of 12.8 to 12.9 by axis. Of two sites it is on the one that is lowest at a charge of +1, by 0.03 eV in PBEsol. Its other charges were started only there, and on another site its levels may differ.", "The remaining notes are on the crystal's structure and ground state.", "The gap in r²SCAN+rVV10 is typically 20 to 30% too narrow, by our tests.", "With spin–orbit coupling a gap in r²SCAN+rVV10 is usually too narrow, so it needn't be nearer the real one than the gap without."], "caution": "Some of these results are doubtful; see the notes after them.", "structure": {"cell": {"a": 7.675, "b": 13.308, "c": 7.675, "beta": 109.31}, "sites": [["In", "4a", 0, 0.0856, 0], ["Al", "4a", 0.0003, 0.253, 0.5006], ["Al", "4a", 0.0006, 0.4171, 1.0001], ["Sb", "4a", 0.1111, 0.4177, 0.3686], ["Sb", "4a", 0.1311, 0.2583, 0.8701], ["Sb", "4a", 0.1344, 0.0909, 0.3869]], "relaxed_in": "r²SCAN+rVV10", "starting_structure": "a calculated one from the Alexandria database"}, "values": {"host_band_gap_eV": 1.62, "stable_charges": [1, -1], "transition_levels": [{"charges": "+1/-1", "above_valence_band_eV": 1.35, "below_conduction_band_eV": 0.27}], "formation_energy_with_fermi_level_at_valence_band_top_eV": {"+1": 0.12, "0": 1.65, "-1": 2.83, "-2": 4.84, "-3": 7.02}, "formation_energy_with_fermi_level_in_mid_gap_eV": 0.93, "growth_for_these_energies": {"favours_the_defect": "most", "chemical_potentials_from_elements_at_0_K_eV": {"Si": 0.0, "Al": -0.47}, "in_equilibrium_with": ["elemental Sb", "elemental Si", "solid AlSb from the Materials Project"]}, "capture_of_a_carrier": {"charge_before": -1, "captures": "hole", "zero_phonon_line_eV": 1.18, "relaxation_energy_eV": 1.09, "mean_phonon_energy_meV": null, "huang_rhys_factor": null, "classical_barrier_to_nonradiative_capture_eV": null, "emission_peak_if_radiative_eV": null, "emission_width_at_300_K_eV": null}}, "ground_state": {"method": "r²SCAN+rVV10", "program": "our DFT code", "energy_above_hull_meV_per_atom": 1, "magnetic_order": "none"}, "notes_on_the_results": {"notes": ["Aligned by the mean electrostatic potential, HSE06's valence-band top lies 0.18 eV below r²SCAN+rVV10's, and its conduction-band bottom 0.12 eV above r²SCAN+rVV10's, whose gap is 1.32 eV with the supercell's settings. These values leave out spin–orbit coupling, which narrows the ground state's gap by 0.21 eV. Unless it is said below, a deep level stays put while those edges move, so its depth changes by that edge's shift.", "The level (+1/−1) takes more than one electron at once (negative U), and there the charge 0 lies 0.18 eV higher.", "At a charge of +1, it has 4 Sb at 2.61 to 2.63 Å, where Al had 4 Sb at 2.67 Å. At a charge of −1, it has 3 Sb at 2.65 Å and 1 Al at 2.86 Å, where Al had 4 Sb at 2.67 Å (of which 1 Sb is now 4.04 Å away), and lies 1.7 Å off the site.", "These energies put the crystal 1 meV per atom above its competing phases of other formulas, which is within the functional's error, so it is taken as level with them, which narrows the chemical potentials' range or fixes them.", "At a charge of −1 the defect can capture a hole from the valence-band top, which frees 1.18 eV. The atoms then rearrange, by 11.2 amu^½ Å in mass-weighted distance, and give 1.09 eV to phonons, so the emission peaks at 0.09 eV. An atom moves by 1.5 Å or more, so that distance is too long if a like site lies nearer. By the forces that set off that motion, the phonons' mean energy is 10 meV, and so the Huang–Rhys factor is 111. That makes the band 0.24 eV wide at half its height in the cold, and 0.56 eV at 300 K. The two states' parabolas cross 0.00 eV up, which is the classical barrier to capture without light. Any error in HSE06's gap passes into these energies. This capture is at the level (0/−1), 1.18 eV above the valence-band top and 0.44 eV below the conduction-band bottom. That isn't among the levels above, since the state at a charge of 0 misses being stable by 0.18 eV where it comes nearest. In that state, with one unpaired electron and 40% of the atoms' spin on one Si and one Sb, it has 4 Sb at 2.66 Å, where Al had 4 Sb at 2.67 Å. One pair of parabolas doesn't describe so long a move, so the phonons' energy, the Huang–Rhys factor and the barrier can't be trusted. By these energies so much of what the capture frees goes to phonons that it would hardly give light, so its peak and width are only for information. In our tests in GaN, this method's emission peaks were 0.15 to 0.9 eV too low.", "At a charge of −2 and −3, where it isn't stable, the last carriers may be the band's own, which only so small a cell holds near the defect. Only the nearest neighbours are listed, so longer bonds may be left out."]}, "run_times": {"this_property": ["Our DFT code, r²SCAN single point, 2 runs (12 atoms): 11 s (3×3×3 k-mesh) and 29 s (5×5×5 k-mesh) on 4 vCPUs (AMD EPYC).", "Our DFT code, r²SCAN single point with band energies (12 atoms, 3×3×3 k-mesh, bands at 72 k-points): 20 s on 16 vCPUs (AMD EPYC).", "Our DFT code, r²SCAN single point with band energies, 3 runs (12 atoms): from 13 s (3×3×3 k-mesh, bands at 8 k-points) to 20 s (4×4×4 k-mesh, bands at 4 k-points) on 4 vCPUs (AMD EPYC), summing to 53 s.", "Our DFT code, HSE06 single point with band energies (12 atoms, 36 k-points, bands at 2 k-points): 2.5 min on 16 vCPUs (AMD EPYC).", "Our DFT code, r²SCAN DFPT Γ-point phonons, permittivity and Born charges with their ground state (12 atoms, 4×4×4 k-mesh, 6×6×6 k-mesh for the density and further k-points of its own for the field's response): 7.3 min on 16 vCPUs (AMD EPYC).", "pydefect, finite-size charge corrections, 23 runs: 2 to 3 s each on 4 vCPUs (AMD EPYC), summing to 53 s.", "Its runs, timed or not, include those on the perfect crystal, and any on an element, but not those behind its hull of competing phases."]}}